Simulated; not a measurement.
{"formula": "TiRh", "space_group": "P4/mmm", "property": "relaxed structure and ground state", "method": {"name": "MS2", "program": "VASP 6.6.1", "in_general": "The crystal is relaxed with density functional theory in VASP, a plane-wave PAW code, using MS2, a meta-GGA functional, with spin. DFT starts from a learned potential's guess (PET-MAD or PET-OMat) where that lies near the starting structure, and from the starting structure too where the guess goes far. A few collinear magnetic orders are tried wherever a moment survives, and the relaxation keeps the starting symmetry unless such an order lowers it. All this is at 0 K, for perfectly ordered crystals, without zero-point energy, spin–orbit coupling, a Hubbard U or long-range dispersion forces. VASP gives the energies, forces and stresses, and our own optimiser moves the atoms and the cell, with the stress corrected for the finite cutoff. In our tests, runs on one structure settled in states up to 0.17 eV per atom apart, and volumes were up to 8% too small."}, "values": {"volume_Å3_per_atom": 14.62, "density_g_per_cm3": 8.56, "formation_energy_eV_per_atom": -0.762, "band_gap_eV": 0.0, "magnetic_order": "none"}, "structure": {"cell": {"a": 2.925, "c": 3.417}, "sites": [["Ti", "1a", 0, 0, 0], ["Rh", "1d", 0.5, 0.5, 0.5]], "relaxed_in": "MS2", "starting_structure": "a calculated one from the Materials Project", "before_relaxation": {"space_group": "P4/mmm", "cell": {"a": 2.941, "c": 3.411}, "sites": [["Ti", "1a", 0, 0, 0], ["Rh", "1d", 0.5, 0.5, 0.5]]}}, "notes_on_the_results": {"notes": ["Relaxed TiRh: space group P4/mmm, 2 atoms in the primitive cell, 14.62 Å³ per atom, 8.56 g/cm³", "Neighbours: Ti has 8 Rh at 2.68 Å and 6 Ti (4 at 2.93 and 2 at 3.42 Å). Rh has 8 Ti at 2.68 Å and 4 Rh at 2.93 Å [cuboctahedron].", "Formation energy: −0.762 eV per atom, from hcp Ti (space group P6_3/mmc) and fcc Rh (space group Fm-3m).", "Magnetism: no moments. No lower state came from starting with parallel or opposed spins. The first, coarse run had moments, which died in the relaxation.", "Band gap (MS2): none, so it is a metal. The density of states at the Fermi level, averaged over about 0.1 eV, is 1.18 per eV per atom."]}, "run_times": {"this_calculation": ["VASP, MS2 single point, 10 runs (light settings): from 29 s (2 atoms, 150 k-points, spin-polarised) to 6.1 min (4 atoms, 686 k-points, spin-polarised) on 4 vCPUs, summing to 21 min.", "The learned potential PET-OMat, finite-difference Hessian to precondition DFT's relaxation, 3 runs (2 atoms): 10 to 12 s each on 4 vCPUs (AMD EPYC), summing to 33 s.", "VASP, MS2 relaxation, 3 runs (2 atoms, 4 steps): from 2.4 min to 2.7 min (both of those: 1,536 k-points, spin-polarised) on 16 vCPUs (AMD EPYC), summing to 7.6 min.", "VASP, MS2 single point with band energies (2 atoms, 1,452 k-points, bands at 333 k-points): 86 s on 4 vCPUs (Intel Xeon).", "Together these used 3.5 vCPU-hours."]}}